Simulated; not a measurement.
{"formula": "BaCo2GeAs", "space_group": "I4mm", "property": "relaxed structure and formation energy", "method": {"name": "r²SCAN", "program": "dft", "known_error": "On magnetic metals in our tests, it missed measured formation enthalpies by 0.08 eV per atom and volumes by 2% on average. Its competing phases and elements may have used any of our builds. Put on one zero, their energies agreed within 0.13 meV per atom in nine of ten, but about one magnetic run in fifty ended in another state."}, "notes": ["A learned potential took the relaxation's first steps, and DFT finished it. No distortion of lower symmetry was looked for, except any that an order of spins or orbitals brings, so the crystal may be unstable against one.", "The hull is built from a list of measured and predicted phases of these elements, in the same method. Most of those were relaxed by a learned potential and then loosely by DFT, which in a few left the potential's cell as it was.", "In our tests the cohesive energies of 22 transition metals missed by 0.4 eV per atom on average, and a compound carries its elements' errors in proportion.", "The states at the Fermi level are averaged over about 0.1 eV.", "Our list of phases has no other structure of this formula, so none was compared.", "r²SCAN puts the magnetic metals Cr, Fe and Co too low in energy beside many of their compounds, so one that has been made can seem unstable, most of all where that element is among its competing phases. In our tests, the formation energies of CoSb, Co₂P, Zr₂Co, HfCo₂, FeGe, FeSi and Cr₃Si lay about 0.1 to 0.2 eV per atom above measured ones, but those of Pt's alloys with Cr or Fe (CrPt₃, FePt, FePt₃ and Fe₃Pt) lay about as far below.", "r²SCAN can give a metal moments that are too large, or that the real one lacks, and can choose the wrong order."], "caution": "Some of these results are doubtful; see the notes after them.", "values": {"formation_energy_eV_per_atom": -0.482, "energy_above_hull_meV_per_atom": 90, "cohesive_energy_eV_per_atom": 4.13, "band_gap_eV": 0.0, "states_at_fermi_level_per_eV_per_atom": 0.5, "unenhanced_sommerfeld_coefficient_mJ_per_K2_per_mol_of_atoms": 1.18, "density_g_per_cm3": 6.71, "volume_Å3_per_atom": 19.93, "magnetic_order": "antiferromagnetic", "kind_of_order_is_decided_in_this_method": true, "net_moment_μB_per_formula_unit": 0.0, "dimensions_of_bonding": 3, "is_polar": true, "nearest_neighbours_Å": {"Co–As": 2.31, "Co–Ge": 2.33, "Ba–As": 3.41}, "neighbours": {"Ba": "4 As at 3.41 Å and 4 Ge at 3.45 Å", "Co": "2 As at 2.31 Å, 2 Ge at 2.33 Å and 4 Co at 2.83 Å", "Ge": "4 Co at 2.33 Å and 4 Ba at 3.45 Å", "As": "4 Co at 2.31 Å and 4 Ba at 3.41 Å [AsCo₄Ba₄ square antiprism]"}, "shortest_distances_of_other_pairs_Å": {"Ba–Co": 3.66, "Ba–Ba": 4.0, "Ge–Ge": 4.0}, "lowest_mixture_of_other_formulas": [{"formula": "Ba4GeAs4", "space_group": "P-43n", "share_of_atoms": 0.45, "formation_energy_eV_per_atom": -1.202, "structure_is_from": "the Materials Project"}, {"formula": "CoGe", "space_group": "Pnma", "share_of_atoms": 0.3, "formation_energy_eV_per_atom": -0.104, "structure_is_by_analogy": true}, {"formula": "Co", "share_of_atoms": 0.25}], "energy_above_that_mixture_meV_per_atom": 90}, "structure": {"cell": {"a": 3.997, "c": 12.477}, "sites": [["Ba", "2a", 0, 0, 0], ["Co", "4b", 0, 0.5, 0.2457], ["Ge", "2a", 0, 0, 0.3412], ["As", "2a", 0, 0, 0.6529]], "relaxed_in": "r²SCAN", "before_relaxation": {"source": "a calculated one from the Open Quantum Materials Database", "space_group": "I4mm", "cell": {"a": 3.991, "c": 12.54}, "sites": [["Ba", "2a", 0, 0, 0], ["Co", "4b", 0, 0.5, 0.2454], ["Ge", "2a", 0, 0, 0.3424], ["As", "2a", 0, 0, 0.6505]]}}, "notes_on_the_results": {"notes": ["Through its 4 As, Ba shares edges with 4 Ba, and corners with 4 Ba (Ba–As–Ba 112°). That count leaves out Co and Ge.", "The formation energy is relative to bcc Ba, ferromagnetic fcc Co (lower in r²SCAN than its usual form), diamond Ge and black As (not its usual form).", "In its magnetic order, a distortion strains the crystal by up to 0.9%, which is averaged out in the structure that is given."]}, "run_times": {"relaxation_and_ground_state": ["The learned potential PET-OMat, first guess at the structure, which DFT may not use (5 atoms): 9 s on 4 vCPUs (AMD EPYC).", "r²SCAN single point, 12 runs: from 10 s (5 atoms, 100 k-points, spin-polarised) to 47 s (10 atoms, 256 k-points, spin-polarised, light settings) on 4 vCPUs (AMD EPYC), summing to 5.7 min.", "r²SCAN single point, 4 runs (spin-polarised): from 19 s (10 atoms, 504 k-points) to 39 s (20 atoms, 128 k-points, light settings) on 16 vCPUs (AMD EPYC), summing to 1.8 min.", "r²SCAN relaxation, 3 runs (5 atoms, 400 k-points): from 24 s (6 steps) to 52 s (spin-polarised, 10 steps) on 4 vCPUs (AMD EPYC), summing to 1.8 min.", "r²SCAN relaxation, 3 runs (spin-polarised): from 19 s (10 atoms, 200 k-points, 5 steps) to 2.5 min (20 atoms, 120 k-points, 8 steps) on 16 vCPUs (AMD EPYC), summing to 4.5 min.", "r²SCAN single point with band energies (10 atoms, 504 k-points, bands at 200 k-points, spin-polarised): 57 s on 16 vCPUs (AMD EPYC).", "Together these used 2.5 vCPU-hours."]}}